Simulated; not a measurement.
{"formula": "KAtO3", "space_group": "R3m", "property": "refractive index and optical absorption", "method": {"name": "r²SCAN with spin–orbit coupling, by independent particles, with the shift that would give HSE06's gap without the coupling, and without excitons, local fields or phonons", "program": "dft", "known_error": "In our tests it missed 15 measured gaps of compounds of Tl, Pb or Bi by 0.4 eV on average, mostly too low, and eight refractive indices were 4% too high."}, "notes": ["Each transition is smeared by 0.1 eV, which limits how well an onset is placed.", "The remaining notes are on the crystal's structure and ground state.", "Nearly all the compounds of At from which the hull is built are copies of like elements' compounds, so a missing competing phase is likelier than usual.", "Spin–orbit coupling, left out unless a result names it, is strong in At. In our r²SCAN tests it raised four astatides' formation energies by 0.2 eV per At atom, lowered KAtF₄'s by as much, and narrowed the astatides' gaps by up to 0.9 eV.", "The gap in r²SCAN is typically 20 to 30% too narrow, by our tests.", "With spin–orbit coupling a gap in r²SCAN is usually too narrow, so it needn't be nearer the real one than the gap without."], "caution": "Some of these results are doubtful; see the notes after them.", "structure": {"cell": {"a": 6.185, "c": 7.608}, "sites": [["K", "3a", 0, 0, 0], ["At", "3a", 0, 0, 0.4951], ["O", "9b", 0.1563, 0.8437, 0.3591]], "relaxed_in": "r²SCAN", "starting_structure": "a guess, made by putting other elements into another crystal's structure, with its cell estimated from like compounds, by learned potentials and a fit to DFT's volumes"}, "values": {"refractive_index_at_long_wavelengths": 2.6, "electronic_permittivity": 6.77, "refractive_index_at_589_nm": 2.59, "refractive_index_at_589_nm_by_polarisation": {"across c": 2.68, "along c": 2.41}, "birefringence_at_long_wavelengths": 0.431, "birefringence_at_589_nm": 0.27, "abbe_number": null, "onset_of_direct_absorption_at_1_per_μm_eV": 0.98, "onset_above_band_gap_eV": 0.0, "onset_of_direct_absorption_at_10_per_μm_eV": 2.26, "direct_absorption_at_589_nm_per_μm": 6.8, "efficiency_of_an_ideal_solar_cell_0.5_μm_thick_by_direct_absorption_percent": 31.2}, "ground_state": {"method": "r²SCAN", "program": "dft", "energy_above_hull_meV_per_atom": 0, "magnetic_order": "none"}, "notes_on_the_results": {"notes": ["Every transition is moved up by 0.42 eV, which without the coupling would make the least direct gap 2.09 eV, as in HSE06. The coupling narrows r²SCAN's least direct gap by 1.11 eV, to 0.55 eV, which the shift makes 0.98 eV. It narrows r²SCAN's band gap by 1.11 eV, and the same change turns the 2.09 eV in HSE06 into 0.97 eV.", "The polarisations' onsets lie close together: their spread, from where one reaches 1 per μm to where all do, is 0.02 eV.", "Up to 8 eV, the mean ε₂, smoothed by 0.1 eV, has peaks of 3.3 at 1.2 eV and 5.6 at 5.0 eV.", "Light of 589 nm lies above the direct gap, so the index there is the real part of a complex one, which we haven't tested and which can change fast with the wavelength. The mean index rises by 0.1738 from 656 to 486 nm, for an Abbe number of 9.2, which doesn't count, since the crystal absorbs at or near those wavelengths.", "Sunlight (AM1.5G) offers 49.7 mA/cm² above the band gap of 0.97 eV, of which a film 500 nm thick on a mirror, with no reflection at its front, absorbs 49.4. With only the radiative loss of a perfect absorber with that gap, a film's efficiency would be 31.2%.", "Without the coupling, by the same functional and shift, absorption would reach 1 per μm at 2.10 eV, which is 0.01 eV above its band gap of 2.09 eV; the spread between polarisations would be 0.27 eV; at 589 nm the absorption would be 0.96 per μm and the index 2.64; a film's efficiency would be 20.0%."]}, "run_times": {"this_property": ["r²SCAN single point (5 atoms, 108 k-points): 4 s on 4 vCPUs (Intel Xeon).", "HSE06 single point with band energies (5 atoms, 108 k-points, bands at 1 k-point): 14 s on 16 vCPUs (Intel Xeon).", "r²SCAN+SOC single point with band energies (5 atoms, 108 k-points, with a search for the band edges over many further k-points): 22 s on 16 vCPUs (Intel Xeon).", "r²SCAN+SOC single point with independent-particle optics (5 atoms, 500 k-points, 32,000-point k-mesh for the optics, 36 empty bands): 29 min on 16 vCPUs (Intel Xeon).", "r²SCAN single point with independent-particle optics (5 atoms, 500 k-points, 32,000-point k-mesh for the optics, 18 empty bands): 3.9 min on 16 vCPUs (Intel Xeon).", "r²SCAN single point with independent-particle optics (5 atoms, 200 k-points, 18 empty bands, k·p interpolation between the k-points): 56 s on 4 vCPUs (Intel Xeon).", "Together these used 9.1 vCPU-hours."]}}